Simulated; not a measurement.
{"formula": "V2ZnGa", "space_group": "P4/mmm", "property": "magnetic ground state among collinear orders", "method": {"name": "r²SCAN", "program": "dft", "known_error": "On metals of V to Ni other than oxides and halides in our tests, it told rightly whether a magnet has a net moment or is an antiferromagnet in 82 of 96, made strong magnets' net moments 14% too large on average, and gave moments to 13 of 22 that have no magnetic order. Its competing phases and elements may have used any of our builds. Put on one zero, their energies agreed within 0.13 meV per atom in nine of ten, but about one magnetic run in fifty ended in another state."}, "notes": ["The moments are spins alone, and a site's is that within a sphere whose radius is about 0.4 of its atom's shortest bond.", "Plain r²SCAN's moments in the antiferromagnetic metals that we tested were about right where the measured ones are large, but 1 to 2 μB too high where those are about 2 μB or less. Plain r²SCAN also gives moments, small or large, to many metals that have no magnetic order.", "r²SCAN's large moments on V made several metals' volumes over 5% too large in our tests."], "caution": "Some of these results are doubtful; see the notes after them.", "values": {"magnetic_order": "antiferromagnetic", "kind_of_order_is_decided_in_this_method": true, "net_moment_μB_per_formula_unit": 0.0, "site_moments_μB": {"V": [1.67, -1.67]}, "list_of_orders": [{"order": "the ground state's order (spins opposed in all of the V–V pairs at 2.65 Å and all at 3.99 Å)", "energy_meV_per_magnetic_atom": -172}, {"order": "spins opposed in all of the V–V pairs at 2.65 Å and none at 3.99 Å (1.2 μB on V)", "energy_meV_per_magnetic_atom": -55}, {"order": "spins opposed in half of the V–V pairs at 2.65 Å and none at 3.99 Å (0.8 μB on V)", "energy_meV_per_magnetic_atom": -21}, {"order": "spins opposed in half of the V–V pairs at 2.65 Å and all at 3.99 Å (0.4 μB on V)", "energy_meV_per_magnetic_atom": -4.3}, {"order": "no moments", "energy_meV_per_magnetic_atom": 0}]}, "structure": {"cell": {"a": 3.749, "c": 3.993}, "sites": [["V", "2e", 0, 0.5, 0.5], ["Zn", "1a", 0, 0, 0], ["Ga", "1c", 0.5, 0.5, 0]], "relaxed_in": "r²SCAN", "starting_structure": "a calculated one from the Alexandria database"}, "ground_state": {"method": "r²SCAN", "program": "dft", "energy_above_hull_meV_per_atom": 0}, "notes_on_the_results": {"notes": ["By their coarse meshes of k-points, the list's energies can be several meV off.", "Spins are opposed in all of the V–V pairs at 2.65 Å and in none at 3.75 Å.", "This is the lowest state found from 14 collinear starts. The list's distances and energies, per V, are from rougher runs with fewer k-points, on one structure close to the final one. With the two compared states relaxed and with the full k-points, this state lies 138 meV per V below the state without moments."]}}